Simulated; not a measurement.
{"formula": "RaPoO3", "space_group": "P2_1/m", "property": "spin–orbit splittings at the band edges", "method": {"name": "r²SCAN with spin–orbit coupling", "program": "dft", "known_error": "In our tests on 11 semiconductors with no atom heavier than tellurium, r²SCAN's split-off energies were typically 5% under the measured ones (in Carrier and Wei, arXiv:cond-mat/0403409), while its gaps are usually too narrow, and its spin splittings have had only one test against measurement (Sakano et al., arXiv:1205.3005)."}, "notes": ["The bands, and so the gap, were made self-consistent with spin–orbit coupling, with no atom moved.", "The crystal has an inversion, which with time reversal keeps every level twofold, so no band's spins are split.", "Coordinates of k are in the reciprocal axes of the conventional cell.", "The remaining notes are on the crystal's structure and ground state.", "Nearly all the compounds of Po and Ra from which the hull is built are copies of like elements' compounds, so a missing competing phase is likelier than usual.", "With spin–orbit coupling a gap in r²SCAN+rVV10 is usually too narrow, so it needn't be nearer the real one than the gap without."], "caution": "The crystal's structure or ground state is in some doubt; see the notes after the results.", "values": {"r²SCAN_gap_without_the_coupling_eV": 2.32, "r²SCAN_gap_with_the_coupling_eV": 2.18, "valence_top_at": "near k = (0.5, 0.12, 0)", "conduction_bottom_at": "zone-boundary point k = (0.5, 0, −0.5)", "valence_spin_splitting_meV": 0, "valence_spin_splitting_coefficient_α_eV_Å": 0, "conduction_spin_splitting_meV": 0, "conduction_spin_splitting_coefficient_α_eV_Å": 0}, "structure": {"cell": {"a": 4.459, "b": 6.333, "c": 7.354, "beta": 106.06}, "sites": [["Ra", "2e", 0.1701, 0.25, 0.3306], ["Po", "2e", 0.4253, 0.25, 0.8678], ["O", "2e", 0.8987, 0.25, 0.9006], ["O", "4f", 0.3301, 0.0158, 0.6816]], "relaxed_in": "r²SCAN+rVV10", "starting_structure": "a guess, made by putting other elements into another crystal's structure, with its cell estimated from like compounds, by learned potentials and a fit to DFT's volumes"}, "ground_state": {"method": "r²SCAN+rVV10", "program": "dft", "energy_above_hull_meV_per_atom": 64, "magnetic_order": "none"}, "notes_on_the_results": {"notes": ["Without the coupling, neither edge is a threefold level that lies clear of the other bands, so no split-off energy is given.", "The remaining notes are on the crystal's structure and ground state.", "The crystal's strongest bonds, judged by their lengths, formed layers before its relaxation, and now form a three-dimensional network.", "The crystal lies 64 meV per atom above another structure of this formula, one built by analogy with a form of BaPbO₃, in space group I4/mcm.", "Spin–orbit coupling narrows the gap in r²SCAN+rVV10 little, if at all. In our tests on such compounds of Pb, Bi or Po, that gap was typically 20 to 30% narrower than HSE06's, which may itself be too wide."]}, "run_times": {"this_property": ["r²SCAN single point, 2 runs (10 atoms): 19 s (54 k-points) and 45 s (200 k-points) on 4 vCPUs (Intel Xeon).", "r²SCAN single point with band energies (10 atoms, 54 k-points, bands at 121 k-points): 12 s on 16 vCPUs (Intel Xeon).", "r²SCAN single point with band energies, 3 runs (10 atoms, 54 k-points): from 20 s (bands at 20 k-points) to 24 s (bands at 30 k-points) on 4 vCPUs (Intel Xeon), summing to 66 s.", "r²SCAN+SOC single point with band energies (10 atoms, 54 k-points, with a search for the band edges over many further k-points): 4.5 min on 16 vCPUs (Intel Xeon).", "Together these used 83 vCPU-minutes."]}}